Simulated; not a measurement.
{"film": "NiSi", "face": "NiSi(010)", "precursor": "Ni(iPr-amd)2", "co_reactants": ["SiH2Cl2"], "abbreviations": {"HiPr-amd": "N,N'-diisopropylacetamidine, C8H18N2", "iPr-amd": "N,N'-diisopropylacetamidinate, C8H17N2"}, "about": "A calculated cycle of thermal atomic layer deposition (ALD), in growth on one face of the film itself, so it says nothing of nucleation on another material. Its values are calculated, and use a measurement only where they say so. The precursor and the process may never have been tried, and volatility wasn't calculated. * marks an adsorbed species, (g) a gas and (s) a solid. Formulas show which atoms are joined, and no multiple bonds.", "caveat": "In rev-vdW-DF2's tests of this slab with Cl, CO and an adatom, a finer k-mesh than the energies' moved an energy of adsorption by up to 0.01 eV (0.9%), a wider cell (where the site was the same) by 0.05 eV (3.9%), and more held layers by 0.03 eV (2.3%), where the percentages are of those energies' mean size. Large adsorbates in the wide cell also shift the top atoms sideways, by up to 0.5 Å, which those tests don't cover. ", "series": ["Thermal ALD on NiSi(010) with SiH2Cl2, in which the metal's precursor changes", "Thermal ALD on NiSi(010) from Ni(iPr-amd)2, in which the co-reactant changes", "Thermal ALD from Ni(iPr-amd)2 and SiH2Cl2, in which the film or its face changes"], "conditions": "Ni(iPr-amd)2 at 10 Pa for 2 s, then SiH2Cl2 at 100 Pa for 10 s, each followed by 5 s in vacuum.", "method": {"slab": "The slab was cut from the crystal at rev-vdW-DF2's lattice (a = 5.156, b = 3.364, c = 5.600 Å), and is 6.7 Å thick, with its lowest 40% of atoms held and Ni and Si outermost. In rev-vdW-DF2 its surface energy is 16% above that of the lowest face that was tried, (111), at chemical potentials midway between those of the film's equilibria with its two neighbouring solids.", "dft": "Plane-wave PAW DFT in our DFT code. Each adsorbed fragment and each step was calculated alone on a slab about 11 to 14 Å wide. Learned potentials proposed poses and paths, and rev-vdW-DF2 gave the structures and the adsorbates' harmonic vibrations. r²SCAN+rVV10, optB88-vdW and RPBE are single points on those. optB88-vdW is close kin to rev-vdW-DF2, so their agreement shows little. RPBE has no dispersion, and can leave a molecule unbound on those structures, which acts as a false barrier to its landing, so its kinetics means little for bulky precursors.", "network": "The steps were listed by rule: the loss of each ligand, the scissions of small fragments, chosen transfers of H and of ligands, and the ways to volatile products. A step outside that list may be faster. A metal complex or silane that any of our cycles doses is taken only in the pose in which it lands, even where a step makes it on the face. Some have a form that is lower by 0.2 to about 2 eV, so such a step can be far too slow. A larger ligand breaks down only by the one or two routes that a rough search with the learned potential PET-MAD found easiest, and takes H in one order. That choice matters: for one Ru precursor, adding other cycles' carbon fragments cut the growth 7 to 600 times, and the precursor's own deposition thousands of times.", "rates": "Harmonic transition-state theory, on the adsorbates' own modes less a saddle's lowest, with those under 50 cm⁻¹ raised to that, and ideal gases with their full entropy. There's no tunnelling, and equivalent paths count once. Diffusion and a molecule's landing in its adsorbed state are assumed to have no barrier. An atom joins or leaves a solid, with no barrier, as a bare adatom. On a flat face a lone one usually lies well above the solid, so the last ligand may leave more easily at a real step or island. A metal atom can also do so with one of the face's O, as at a kink, and in a further run with one halogen. Either can give etching, which may or may not be real. Where DFT's layers of a compound film's own elements, or of Al or Zn, gather into islands, atoms also pass straight between those and the solids, which can speed etching as well as growth, though a step's values are a lone adatom's. Other atoms first have to leave theirs.", "simulation": "Our own mean-field rate equations, with 15 sites a nm² and nothing fitted to measurements, ran from the clean face for up to 100 cycles. Residues can go on building up for thousands, so even a growth that isn't marked as still changing may later fall, or stop. By-products never return, one with a metal, Si or B but no C or H leaves no faster than its vapour pressure in that functional allows (where it isn't also a reactant, and the calculated solids and 100 Pa of O2 can make it up; RPBE's is often many powers of ten above the others', and can give false etching), and the face keeps its structure. In a cycle, residues stay on top and block the face, and a solid that their chemical potentials favour is only noted. The precursor was also run by itself, on the steps that all its cycles on this face share, and once more with its metal's carbides, nitrides, oxides and phosphides free to grow and one atomic layer of the film within reach. Any carbon of its own can also become graphite, with no barrier, in a third such run, and in no other. In those three its own O, and its N except on a nitride, are crowded as its other fragments are. No other solid has a surface of its own, so the model can miss the growth of an oxide that ends a real window. The cycles ended sooner only where they repeated exactly, or were very slow to integrate. Any others are marked as still changing if their deposit varied by over 5% plus 0.005 atoms a nm² in the last 30, unless they swing. A swing's mean can depend on the time steps. The metal and each calculated compound of the film's two elements can grow, with no barrier to nucleation or to mixing, though a bare metal atom reaches a compound only through its pure solid, and one atomic layer of the earlier film can react in each cycle, or in the whole of a reactant's run by itself. Many windows rest on that depth. Si or B that nothing takes up stays adsorbed, so its dose limits itself by assumption. Bare foreign adatoms that are under 1e-20 a site name no solid, unless the face also holds islands of them, or bare carbon chains.", "crowding": "A fragment's binding weakens as in DFT's layers of it, or of one with the same two or more atoms other than H, and steeply beyond the densest, which a small cell can make too sharp for a large ligand. Any other, and NH3, is raised by the layer's spreading pressure times its van der Waals footprint, and if it's volatile by at most its binding. Any attraction in DFT's layers is left out, unless single atoms gather into islands. A gas with a calculated vapour pressure counts as volatile above 1e-4 Pa, a sharp switch that can itself start or stop the growth. Only this cycle's own layers lend their curves, so another cycle on this face may crowd the same fragment differently. A molecule that may lie on top of the layer takes almost no room, so one that evaporates slowly can pile up past a layer. A metal complex's saddle is raised as its reactants are, and any other by the mean of its two sides. There are no hydrogen bonds between unlike species, so NH3 and H2O are hindered too much. In 5678 of our rev-vdW-DF2 calculations of a fragment or a saddle in a layer of another, made after this rule was chosen, the mean rise was 0.52 eV, and 0.80 eV by this rule, whose mean error was 0.50 eV (77% of the rises' mean size). 40% of those layers were of O, CO, Cl or F, and 75% on pure metals. A full layer can jam, since a step's products need their whole size in it, which can give a false lack of growth. Growth can be very sensitive to those sizes: making one residue 7% smaller cut one cycle's a hundredfold, and giving fragments that differ only in H their own sizes, in place of one, moved some onsets by over 200 K, in several functionals alike. The model also assumes that H crowds only H, that bare metal atoms crowd only each other, that a co-reactant's own O, N, halogen, Si, B, Al or Zn species crowd only each other (but for O beside a halide or oxide precursor), and that all the rest crowd each other. In DFT's layers those groups do crowd each other. The assumption stands in for a real layer's defects and for reactions on top of it, so the groups' amounts can add up to more than a real face holds. One further run has a single group. Where a layer was calculated in two cells, and its lone fragment binds more strongly in the wider one than in the narrower, that gain is left out, as is any smaller repulsion."}, "checks_against_measurements": ["This model missed our pass mark against published processes (70% of each outcome right, and temperatures within 50 K, better than guessing their median and 75% in order). So did an earlier version, whose cases guided its changes. It ran at its own doses, on flat faces, and is fitted to no case, but wasn't built blind to any. Growth counted, self-limited or not, at any temperature that the paper tried, unless one foreign solid stayed favoured. The figures are rev-vdW-DF2's. Its new cases are too few for a pass. Of 6 processes that grew the metal, it grew it in 3, but all of those are just old cases with one more dose. In 6 that grew an oxide or a nitride, it grew no metal, but nothing else either. For 7 precursors, its temperatures of decomposition were a mean 219 K from the published ones (42% of the absolute temperature; +162 K with its sign), or 120 K (23%; +40 K) if their carbon can become graphite, against 85 K for guessing their median. Many of the published ones are only upper bounds, and one is disputed. On the old cases, which are no test of the changes, it grew the metal in 19 of the 24 that did (RPBE in 4, and rev-vdW-DF2 in 2 if every adsorbate crowds every other), and wrongly in 3 of the 11 that didn't. It was off by 78 K (16%; +58 K) in 18 lowest reported temperatures of growth, against 47 K for guessing, and by 267 K (50%; +255 K) in 8 of decomposition, or 126 K (24%; +37 K) with graphite, against 86 K. Temperatures outside 50 to 650 °C count as those ends, and without graphite 9 of the 15 precursors didn't decompose below 650 °C. Most of the processes that grew the metal burn the ligands of Ru, Rh or Ir, and none confirms the model's growth from a chloride, or of a silicide or an aluminide.", "The model also missed our pass mark on published processes for Co, Cu, Ni, Pt, W and four nitrides, with no silicide or aluminide among them. They were listed beforehand, but the model was then changed after runs on closely related cycles, and a few weren't calculated. In rev-vdW-DF2 it grew the metal in 13 of 15 that did (7 if every adsorbate crowds every other, and 4 in RPBE), though two of those were only a Cu precursor's own decomposition. The count stayed at 13 until more of nitrogen's steps were added, which made it 14, but that came after these results had been seen, so the gain is no test. It grew the metal in just 2 of 12 more that had been set aside as poorer tests. It grew a conducting nitride in 2 of 10 that did, and only from 450 °C. Of 28 that gave an oxide, another nitride or nothing, it wrongly grew the conductor in 11 (4 with that crowding), and nothing in 14. With O₂ or O₃ as the only co-reactant, all 12 processes of Co, Cu, Ni and W really gave oxides, but it gave the metal in 7. It was off by a mean 122 K (23% of the absolute temperature; +89 K with its sign) in 11 lowest reported temperatures of growth, most of all on the nitrides, against 79 K for guessing their median. In 11 temperatures of decomposition, many only bounds and none on Cu or Ni, it was off by 264 K (51%; +264 K), or 135 K (26%; +84 K) with graphite, against 66 K. Those figures count as 650 °C the 2 that didn't grow below that, and the 7 that didn't decompose (1 with graphite).", "Against the tabulated enthalpies of 26 whole reactions of 12 precursors (halides, carbonyls and RuO₄), for each molecule of precursor, the mean absolute error was 1.57 eV (47% of the mean size) in rev-vdW-DF2, 1.59 (47%) in r²SCAN+rVV10, 1.94 (57%) in optB88-vdW and 1.76 (52%) in RPBE. Every one was too far uphill in every method, so the methods' spread doesn't show this error. VASP repeated three of them in all but RPBE, and was a further 0.05 to 0.36 eV uphill (2% to 13% of the error). In rev-vdW-DF2, 93 differences between them of over 0.3 eV (5.1 on average) were 15% off, and 95% had the right sign. So rev-vdW-DF2 missed our pass mark (0.5 eV and 15%). For 3 that burn two precursors' ligands, the mean absolute error was 5.53 eV (8.9% of the mean size) in rev-vdW-DF2, 4.46 (7.1%) in r²SCAN+rVV10, 5.67 (9.1%) in optB88-vdW and 4.88 (7.8%) in RPBE. So rev-vdW-DF2 missed our pass mark (the same).", "Against 15 barriers of small molecules on Ru, Rh, Ir and NiAl, derived from measurements (three are those of functionals that match molecular beams, one of them RPBE), the mean absolute error was 0.41 eV (46% of the mean size) in rev-vdW-DF2, 0.50 (55%) in r²SCAN+rVV10, 0.35 (39%) in optB88-vdW and 0.16 (18%) in RPBE. On average rev-vdW-DF2 put the 7 from the gas 0.56 eV (77%) too low, the 5 splittings on the surface 0.29 eV (31%) too low and the 3 recombinations 0.28 eV (22%) too high. In rev-vdW-DF2, 29 differences between them of over 0.2 eV (0.87 on average) were 58% off, and 86% had the right sign. So rev-vdW-DF2 missed our pass mark (0.2 eV and 25%, with differences under 50% off and 85% right in sign). RPBE met it. Trends between faces are barely tested. No measured case had a halogen, a precursor or a large ligand, or was on Mo or a silicide.", "Against 9 binding energies of H, O and small molecules on Ru, Rh and Ir, derived from measurements, the mean absolute error was 0.33 eV (29% of the mean size) in rev-vdW-DF2, 0.49 (43%) in r²SCAN+rVV10, 0.33 (29%) in optB88-vdW and 0.29 (25%) in RPBE. In rev-vdW-DF2, all of them were too strong. RPBE's error is mostly that of NH₃ and two alkanes, which it binds too weakly or not at all. In rev-vdW-DF2, 7 differences between them of over 0.2 eV (0.61 on average) were 25% off, and 100% had the right sign. So rev-vdW-DF2 missed our pass mark (0.2 eV and 25%, with differences under 50% off and 85% right in sign). Trends between faces are barely tested. No measured case had a halogen, a precursor or a large ligand, or was on Mo or a compound."], "this_network": {"fragments": 107, "steps": {"with a saddle": 147, "with no saddle on their lowest proposed path": 2, "with an estimated top": 3, "dropped, since a fragment of theirs falls apart by itself": 1}, "layers": 18}, "how_steps_are_given": "Each functional's list is the reaction energy and the barrier (electronic, in eV), and log10 of the rate constant per second at 200, 300 and 400 °C. All are for the bare face, and count from reactants that lie apart, so crowding changes them. A rate is the constant times each reactant's coverage, and a landing's is for one site at its dose's pressure. The bonds and the prefactor are rev-vdW-DF2's, and the prefactor goes with the electronic barrier at 300 °C. The lists of fastest steps rank only scissions, chosen transfers and desorption, and not additions or most other reverse steps, which may be faster.", "cycle": {"simulation": "rev-vdW-DF2's at 400 °C", "outcome": "no growth of NiSi, with solid Si3N4 favoured", "route": "A closed route for one unit of film, which doesn't run at any useful rate. It's pieced together from the commonest steps in any of that simulation's cycles, with a preference for taking up a co-reactant and for ordinary by-products.", "net": {"reaction": "Ni(iPr-amd)2(g) + SiH2Cl2(g) → NiSi(s) + 2 CH3CH(CH3)NCHCH3(g) + 4/3 CH3CCH(g) + 2 HCN(g) + 7/3 H2(g) + 2 HCl(g)", "electronic energy, and free energy at 200, 300 and 400 °C with each gas at 1 bar, in eV": {"rev-vdW-DF2": [7.3, 0.66, -0.52, -1.7], "r²SCAN+rVV10": [8.18, 1.53, 0.36, -0.82], "optB88-vdW": [7.44, 0.8, -0.38, -1.56], "RPBE": [5.45, -1.19, -2.37, -3.55]}, "agreement": "The functionals disagree on the sign at 300 °C, where they differ by up to 2.73 eV, or 301% of its mean size.", "by_other_methods": {"about": "Enthalpy at 298 K, partly from measurement. The gases and the solid's free atoms are in each method, in Gaussians, with rev-vdW-DF2's vibrations. The atoms condense by their elements' measured enthalpies of sublimation (CRC Handbook, 2000), and a compound forms from its elements in rev-vdW-DF2. It has no spin–orbit coupling, whose lowering of a heavy atom would put deposition further downhill. No rate or simulation uses it. Against the tabulated enthalpies of 12 reductions of gaseous halides and oxides by H₂, the mean absolute error was 0.46 eV (20% of the mean size) in ωB97M-V, 0.55 (23%) in ωB97M(2) and 0.35 (15%) in CCSD(T). So ωB97M-V missed our pass mark (0.5 eV and 15%). On the 26 reactions by which the slabs' methods were checked, the mean absolute error was 0.72 eV (21% of the mean size) in ωB97M-V, 0.85 (25%) in ωB97M(2) and 0.32 (9.4%) in CCSD(T). On the 3 that burn ligands, the mean absolute error was 1.68 eV (2.7% of the mean size) in ωB97M-V, 1.68 (2.7%) in ωB97M(2) and 0.32 (2.1%) in CCSD(T) (on the 1 that gave a value). No scored case had Rh or Ir. The double hybrid ωB97M(2) can break down on Ni and Co complexes: it gives 4.0 eV for Ni(CO)4 → Ni + 4 CO, over twice CCSD(T)'s 1.9. No scored case had Co.", "enthalpy_at_25_°C_eV": {"ωB97M-V": 6.25, "ωB97M(2)": 6.3}}}, "doses": [{"dose": "Ni(iPr-amd)2", "sum": "Ni(iPr-amd)2(g) + Si* → NiSi(s) + 2 CH3CH(CH3)NCHCH3(g) + 4/3 CH3CCH(g) + 2/3 CH2CCH* + 7/3 H2(g) + 2 N*", "steps": [{"step": "Ni(iPr-amd)2(g) → Ni(iPr-amd)2*", "rev-vdW-DF2": [-4.24, 0.0, 3.6, 3.6, 3.6], "r²SCAN+rVV10": [-4.64, 0.0, 3.6, 3.6, 3.6], "optB88-vdW": [-4.41, 0.0, 3.6, 3.6, 3.6], "RPBE": [0.0, 0.4, -0.7, -1.4]}, {"step": "Ni(iPr-amd)2* → Ni(iPr-amd)* + iPr-amd*", "rev-vdW-DF2": [-2.22, 0.11, 10.6, 10.8, 11.0], "r²SCAN+rVV10": [-2.45, 0.02, 11.6, 11.7, 11.7], "optB88-vdW": [-1.96, 0.29, 8.6, 9.2, 9.6], "RPBE": [0.0, 13.0, 12.9, 12.8], "bonds_at_the_saddle": "Ni–N 2.11 Å", "log10_prefactor": 11.8}, {"step": "Ni(iPr-amd)* → Ni* + iPr-amd*", "rev-vdW-DF2": [-0.06, 2.6, 4.4, 5.6], "r²SCAN+rVV10": [-0.13, 1.1, 1.3, 3.3, 4.7], "optB88-vdW": [-0.14, 0.87, 3.7, 5.3, 6.4], "RPBE": [-0.5, 1.9, 3.5], "bonds_at_the_saddle": "Ni–N 3.81 Å", "log10_prefactor": 13.0}, {"step": "iPr-amd* → CH3CH(CH3)NCCH3* + CH3CH(CH3)N*", "times": "2", "rev-vdW-DF2": [-0.78, 0.8, 4.7, 6.1, 7.1], "r²SCAN+rVV10": [-0.92, 0.81, 4.6, 6.0, 7.0], "optB88-vdW": [-0.82, 5.2, 6.5, 7.4], "RPBE": [-0.73, 0.94, 3.2, 4.8, 6.0], "bonds_at_the_saddle": "C–N 2.13 Å", "log10_prefactor": 13.1}, {"step": "CH3CH(CH3)N* → CH3C(CH3)N* + H*", "times": "2", "rev-vdW-DF2": [0.19, 1.03, 3.7, 5.3, 6.4], "r²SCAN+rVV10": [0.14, 1.08, 3.0, 4.8, 6.0], "optB88-vdW": [0.19, 1.03, 3.6, 5.2, 6.4], "RPBE": [0.1, 1.08, 3.0, 4.8, 6.0], "bonds_at_the_saddle": "C–H 1.61 Å", "log10_prefactor": 14.3}, {"step": "CH3C(CH3)N* → CH3C(CH2)N* + H*", "times": "2", "rev-vdW-DF2": [-0.14, 0.78, 5.1, 6.3, 7.1], "r²SCAN+rVV10": [-0.32, 0.79, 5.1, 6.2, 7.1], "optB88-vdW": [-0.12, 0.79, 5.0, 6.2, 7.0], "RPBE": [0.2, 0.99, 3.0, 4.5, 5.6], "bonds_at_the_saddle": "C–H 1.58 Å", "log10_prefactor": 13.2}, {"step": "CH3C(CH2)N* → CH2C(CH2)N* + H*", "times": "2", "rev-vdW-DF2": [-0.12, 0.67, 6.5, 7.5, 8.2], "r²SCAN+rVV10": [-0.26, 0.65, 6.7, 7.7, 8.4], "optB88-vdW": [-0.09, 0.77, 5.4, 6.6, 7.5], "RPBE": [0.02, 0.8, 5.1, 6.4, 7.2], "bonds_at_the_saddle": "C–H 1.57 Å", "log10_prefactor": 13.4}, {"step": "CH2C(CH2)N* → CH2C(CH)N* + H*", "times": "2", "rev-vdW-DF2": [0.55, 1.2, 1.7, 3.7, 5.1], "r²SCAN+rVV10": [0.51, 1.24, 1.2, 3.2, 4.7], "optB88-vdW": [0.56, 1.25, 1.1, 3.2, 4.6], "RPBE": [0.66, 1.31, 0.4, 2.6, 4.2], "bonds_at_the_saddle": "C–H 2.02 Å", "log10_prefactor": 14.2}, {"step": "CH3CH(CH3)NCCH3* + H* → CH3CH(CH3)NCHCH3*", "times": "2", "rev-vdW-DF2": [0.01, 5.2, 6.5, 7.5], "r²SCAN+rVV10": [0.09, 0.85, 4.2, 5.7, 6.7], "optB88-vdW": [0.04, 0.79, 4.8, 6.2, 7.2], "RPBE": [0.01, 0.8, 4.7, 6.1, 7.1], "bonds_at_the_saddle": "C–H 1.82 Å", "log10_prefactor": 13.1}, {"step": "CH3CH(CH3)NCHCH3* → CH3CH(CH3)NCHCH3(g)", "times": "2", "rev-vdW-DF2": [2.2, 2.2, -3.6, 0.3, 3.1], "r²SCAN+rVV10": [2.57, 2.57, -7.6, -3.0, 0.3], "optB88-vdW": [2.23, 2.23, -3.9, 0.0, 2.8], "RPBE": [0.8, 0.8, 11.3, 12.6, 13.1], "log10_prefactor": 19.7}, {"step": "CH2C(CH)N* → CH2CCH* + N*", "times": "2", "rev-vdW-DF2": [-0.86, 1.38, -0.6, 1.9, 3.7], "r²SCAN+rVV10": [-1.09, 1.48, -1.6, 1.1, 3.0], "optB88-vdW": [-0.89, 1.34, -0.1, 2.3, 4.0], "RPBE": [-0.83, 0.0, 2.4, 4.1], "bonds_at_the_saddle": "C–N 2.19 Å", "log10_prefactor": 14.1}, {"step": "CH2CCH* + H* → CH3CCH*", "times": "4/3", "rev-vdW-DF2": [0.06, 1.0, 3.1, 4.9, 6.1], "r²SCAN+rVV10": [1.17, 1.3, 3.4, 4.9], "optB88-vdW": [0.05, 0.99, 3.2, 5.0, 6.3], "RPBE": [-0.16, 0.92, 4.0, 5.6, 6.8], "bonds_at_the_saddle": "C–H 1.62 Å", "log10_prefactor": 13.7}, {"step": "CH3CCH* → CH3CCH(g)", "times": "4/3", "rev-vdW-DF2": [2.69, 2.69, -10.2, -5.4, -2.0], "r²SCAN+rVV10": [3.03, 3.03, -13.8, -8.4, -4.6], "optB88-vdW": [2.63, 2.63, -9.6, -4.9, -1.6], "RPBE": [1.9, 1.9, -1.8, 3.9], "log10_prefactor": 18.2}, {"step": "2 H* → H2*", "times": "7/3", "rev-vdW-DF2": [0.8, 1.15, 1.7, 3.8, 5.2], "r²SCAN+rVV10": [1.01, 1.35, -0.4, 2.0, 3.7], "optB88-vdW": [0.84, 1.24, 0.8, 3.0, 4.6], "RPBE": [0.77, 1.17, 3.6, 5.1], "bonds_at_the_saddle": "H–H 1.38 Å", "log10_prefactor": 13.9}, {"step": "H2* → H2(g)", "times": "7/3", "rev-vdW-DF2": [0.1, 0.1, 13.0, 13.1, 13.1], "r²SCAN+rVV10": [0.2, 0.2, 13.0, 13.1, 13.1], "optB88-vdW": [0.05, 0.05, 13.0, 13.1, 13.1], "RPBE": [-0.11, 0.0, 13.0, 13.1, 13.1], "log10_prefactor": 13.9}, {"step": "Ni* → Ni(s)"}, {"step": "Ni(s) + Si* → NiSi(s)"}]}, {"dose": "SiH2Cl2", "sum": "SiH2Cl2(g) + 2/3 CH2CCH* + 2 N* → 2 HCN(g) + 2 HCl(g) + Si*", "steps": [{"step": "SiH2Cl2(g) → SiH2Cl2*", "rev-vdW-DF2": [0.0, 4.9, 4.9, 4.8], "r²SCAN+rVV10": [-1.8, 0.0, 4.9, 4.9, 4.8], "optB88-vdW": [-1.43, 0.0, 4.9, 4.9, 4.8], "RPBE": [-0.38, 0.0, 4.7, 4.1, 3.8]}, {"step": "SiH2Cl2* → SiH2Cl* + Cl*", "rev-vdW-DF2": [-0.03, 10.8, 11.2, 11.5], "r²SCAN+rVV10": [0.0, 0.22, 10.3, 10.8, 11.1], "optB88-vdW": [-0.05, 0.07, 11.9, 12.1, 12.2], "RPBE": [-0.28, 0.01, 12.5, 12.6, 12.6], "bonds_at_the_saddle": "Si–Cl 3.12 Å", "log10_prefactor": 12.7}, {"step": "CH2CCH* → CH2C* + CH*", "times": "2/3", "rev-vdW-DF2": [0.06, 1.7, -4.1, -1.0, 1.1], "r²SCAN+rVV10": [0.0, 1.89, -6.2, -2.8, -0.3], "optB88-vdW": [0.04, 1.73, -4.5, -1.3, 0.9], "RPBE": [0.05, 1.66, -3.7, -0.7, 1.4], "bonds_at_the_saddle": "C–C 2.06 Å", "log10_prefactor": 13.9}, {"step": "SiH2Cl* → SiHCl* + H*", "rev-vdW-DF2": [-0.67, 0.26, 10.9, 11.3, 11.6], "r²SCAN+rVV10": [-0.91, 0.26, 10.9, 11.3, 11.6], "optB88-vdW": [0.29, 10.6, 11.1, 11.4], "RPBE": [-0.68, 0.31, 10.4, 10.9, 11.3], "bonds_at_the_saddle": "Si–H 2.59 Å", "log10_prefactor": 13.6}, {"step": "SiHCl* → SiCl* + H*", "rev-vdW-DF2": [-0.3, 0.27, 10.1, 10.6, 10.9], "r²SCAN+rVV10": [-0.26, 0.41, 8.6, 9.3, 9.9], "optB88-vdW": [-0.29, 0.28, 10.0, 10.5, 10.9], "RPBE": [-0.29, 0.3, 9.8, 10.3, 10.7], "bonds_at_the_saddle": "Si–H 2.17 Å", "log10_prefactor": 13.0}, {"step": "CH2C* → CHC* + H*", "times": "2/3", "rev-vdW-DF2": [0.66, 1.42, -0.2, 2.2, 3.8], "r²SCAN+rVV10": [0.62, 1.47, -0.8, 1.7, 3.4], "optB88-vdW": [0.68, 1.46, -0.6, 1.8, 3.5], "RPBE": [-1.0, 3.2], "bonds_at_the_saddle": "C–H 1.62 Å", "log10_prefactor": 14.7}, {"step": "CHC* → CH* + C*", "times": "2/3", "rev-vdW-DF2": [-0.16, 0.83, 4.4, 5.9, 7.0], "r²SCAN+rVV10": [-0.34, 0.82, 4.6, 6.1, 7.1], "optB88-vdW": [-0.18, 0.85, 4.2, 5.7, 6.8], "RPBE": [-0.11, 0.88, 3.8, 5.4, 6.6], "bonds_at_the_saddle": "C–C 2.25 Å", "log10_prefactor": 13.2}, {"step": "C* + H* → CH*", "times": "2/3", "rev-vdW-DF2": [-0.46, 0.5, 8.1, 9.0, 9.6], "r²SCAN+rVV10": [-0.38, 6.7, 7.8, 8.6], "optB88-vdW": [0.56, 7.5, 8.5, 9.2], "RPBE": [-0.55, 0.52, 7.9, 8.8, 9.4], "bonds_at_the_saddle": "C–H 1.78 Å", "log10_prefactor": 13.4}, {"step": "CH* + N* → HCN*", "times": "2", "rev-vdW-DF2": [0.76, 1.83, -6.4, -3.0, -0.6], "r²SCAN+rVV10": [0.87, 2.09, -9.1, -5.3, -2.5], "optB88-vdW": [0.76, 1.87, -6.8, -3.3, -0.9], "RPBE": [0.56, 1.82, -6.3, -3.0, -0.6], "bonds_at_the_saddle": "C–N 1.93 Å", "log10_prefactor": 13.1}, {"step": "HCN* → HCN(g)", "times": "2", "rev-vdW-DF2": [1.77, 1.77, -1.4, 1.8, 4.0], "r²SCAN+rVV10": [2.07, 2.07, -4.5, -0.8, 1.8], "optB88-vdW": [1.76, 1.76, -1.2, 1.9, 4.1], "RPBE": [1.19, 1.19, 4.8, 6.9, 8.3], "log10_prefactor": 17.4}, {"step": "SiCl* + H* → HCl* + Si*", "times": "2", "note": "Its top isn't a converged saddle, but is held where a learned potential's was.", "rev-vdW-DF2": [1.57, 1.57, -2.2, 0.8, 2.8], "r²SCAN+rVV10": [1.74, 1.74, -4.0, -0.7, 1.6], "optB88-vdW": [1.63, 1.63, -2.9, 0.1, 2.1], "RPBE": [1.62, 1.62, -3.4, -0.5, 1.6], "log10_prefactor": 14.6}, {"step": "HCl* → HCl(g)", "times": "2", "rev-vdW-DF2": [11.7, 12.0, 12.2], "r²SCAN+rVV10": [0.28, 0.28, 11.2, 11.6, 11.8], "optB88-vdW": [0.26, 0.26, 11.5, 11.8, 12.1], "RPBE": [-0.13, 0.0, 13.0, 13.1, 13.1], "log10_prefactor": 14.1}, {"step": "Cl* + Si* → SiCl*", "rev-vdW-DF2": [-0.02, 0.46, 7.5, 8.4, 9.0], "r²SCAN+rVV10": [0.08, 0.62, 5.8, 7.0, 7.8], "optB88-vdW": [-0.05, 0.42, 7.9, 8.7, 9.3], "RPBE": [0.45, 7.6, 8.5, 9.1], "bonds_at_the_saddle": "Si–Cl 2.17 Å", "log10_prefactor": 12.4}]}]}, "competing_reactions": {"fastest_steps_of_each_reactant_and_ligand": {"Ni(iPr-amd)2*": [{"step": "Ni(iPr-amd)2* → Ni(iPr-amd)* + iPr-amd*", "values": "as above"}, {"step": "Ni(iPr-amd)2* + H* → Ni(iPr-amd)* + HiPr-amd*", "note": "Its top isn't a converged saddle, but is held where a learned potential's was.", "rev-vdW-DF2": [-1.85, 0.66, 5.2, 6.4, 7.3], "r²SCAN+rVV10": [-1.99, 0.66, 5.3, 6.4, 7.3], "optB88-vdW": [-1.57, 0.96, 2.0, 3.8, 5.0], "RPBE": [0.4, 8.0, 8.7, 9.2], "log10_prefactor": 12.2}, {"step": "Ni(iPr-amd)2* → Ni(CH3CH(CH2)NC(CH3)NCH(CH3)CH3)(iPr-amd)* + H*", "rev-vdW-DF2": [-0.95, 0.97, 3.5, 5.1, 6.3], "r²SCAN+rVV10": [-1.22, 0.93, 4.0, 5.5, 6.6], "optB88-vdW": [-0.81, 1.21, 1.0, 3.0, 4.5], "RPBE": [5.8, 7.0, 7.9], "bonds_at_the_saddle": "C–H 1.64 Å", "log10_prefactor": 13.7}, {"step": "Ni(iPr-amd)2* → Ni(iPr-amd)2(g)", "rev-vdW-DF2": [4.24, 4.24, -22.2, -14.4, -8.9], "r²SCAN+rVV10": [4.64, 4.64, -26.4, -17.9, -11.9], "optB88-vdW": [4.41, 4.41, -24.0, -15.9, -10.2], "RPBE": [13.0, 13.1, 13.1], "log10_prefactor": 22.9}], "SiH2Cl2*": [{"step": "SiH2Cl2* → SiH2Cl* + Cl*", "values": "as above"}, {"step": "SiH2Cl2* → SiHCl2* + H*", "rev-vdW-DF2": [-0.05, 7.4, 8.2, 8.9], "r²SCAN+rVV10": [-0.09, 0.51, 6.9, 7.9, 8.5], "optB88-vdW": [-0.07, 0.43, 7.7, 8.5, 9.1], "RPBE": [-0.05, 0.4, 8.1, 8.8, 9.4], "bonds_at_the_saddle": "Si–H 2.03 Å", "log10_prefactor": 12.4}, {"step": "SiH2Cl2* → SiH2Cl2(g)", "rev-vdW-DF2": [1.3, 4.0, 5.8], "r²SCAN+rVV10": [1.8, 1.8, -1.8, 1.4, 3.6], "optB88-vdW": [1.43, 1.43, 2.0, 4.6, 6.3], "RPBE": [0.38, 0.38, 13.0, 13.1, 13.1], "log10_prefactor": 17.2}], "iPr-amd*": [{"step": "iPr-amd* → CH3CH(CH3)NCCH3* + CH3CH(CH3)N*", "values": "as above"}, {"step": "iPr-amd* → CH3CH(CH2)NC(CH3)NCH(CH3)CH3* + H*", "rev-vdW-DF2": [-0.49, 0.99, 3.1, 4.7, 5.9], "r²SCAN+rVV10": [-0.66, 1.0, 3.0, 4.6, 5.8], "optB88-vdW": [-0.45, 1.09, 2.1, 3.8, 5.1], "RPBE": [-0.5, 1.13, 1.7, 3.5, 4.8], "bonds_at_the_saddle": "C–H 1.67 Å", "log10_prefactor": 13.4}]}, "the_precursor_alone": {"about": "One dose and purge of the precursor on the clean face at 400 °C, in rev-vdW-DF2's simulation.", "gases_given_off_less_taken_up_per_nm2": {"H2(g)": 7.6, "Ni(iPr-amd)2(g)": -2.6, "CH3CH(CH3)NCHCH3(g)": 1.8, "CH3CCH(g)": 1.3, "CH3CN(g)": 1.2, "CH3CH(CH3)NCCH2(g)": 0.76, "C2H2(g)": 0.41}, "left_on_each_nm2": {"N*": 3.2, "CH2CCH*": 2.6, "SiN(C(CH3)(NCH(CH3)2))(CH(CH3)2)*": 1.6, "Si*": 0.79, "Ni*": 0.48}, "one_of_its_routes": "5 NiSi(s) + Ni(iPr-amd)2(g) → 3 Ni2Si(s) + 2 SiN(C(CH3)(NCH(CH3)2))(CH(CH3)2)*", "steps": [{"step": "Ni(iPr-amd)2(g) → Ni(iPr-amd)2*", "values": "as above"}, {"step": "Ni(iPr-amd)2* → Ni(iPr-amd)* + iPr-amd*", "values": "as above"}, {"step": "Ni(iPr-amd)* → Ni* + iPr-amd*", "values": "as above"}, {"step": "Ni* → Ni(s)", "values": "as above"}, {"step": "2 NiSi(s) → Ni2Si(s) + Si*", "times": "5/2"}, {"step": "iPr-amd* + Si* → SiN(C(CH3)(NCH(CH3)2))(CH(CH3)2)*", "times": "2", "rev-vdW-DF2": [0.24, 4.3, 5.7, 6.7], "r²SCAN+rVV10": [0.35, 0.8, 3.8, 5.3, 6.3], "optB88-vdW": [0.3, 0.89, 2.8, 4.5, 5.6], "RPBE": [0.3, 9.1, 9.7, 10.1], "bonds_at_the_saddle": "N–Si 2.23 Å", "log10_prefactor": 12.3}, {"step": "1/2 Ni(s) + Si* → 1/2 NiSi2(s)", "times": "2"}, {"step": "2/3 NiSi2(s) → 1/3 Ni2Si(s) + Si*", "times": "3/2"}]}, "by_thermodynamics": {"about": "Each reactant's most favourable overall reaction by itself or with the film, whatever its rate, among the calculated solids and this network's gases, by rev-vdW-DF2's free energy at 300 °C.", "Ni(iPr-amd)2": {"reaction": "39 NiSi(s) + Ni(iPr-amd)2(g) → 20 Ni2Si(s) + Si3N4(s) + 16 SiC(s) + 17 H2(g)", "electronic energy, and free energy at 200, 300 and 400 °C with each gas at 1 bar, in eV": {"rev-vdW-DF2": [-6.09, -18.01, -19.75, -21.46], "r²SCAN+rVV10": [-8.23, -20.15, -21.89, -23.6], "optB88-vdW": [-7.75, -19.67, -21.41, -23.12], "RPBE": [-1.2, -13.12, -14.86, -16.57]}, "agreement": "The functionals agree on the sign at 300 °C, where they differ by up to 7.03 eV, or 36% of its mean size."}, "SiH2Cl2": {"reaction": "1/2 NiSi(s) + SiH2Cl2(g) → 1/2 NiSi2(s) + 1/2 SiCl4(g) + H2(g)", "electronic energy, and free energy at 200, 300 and 400 °C with each gas at 1 bar, in eV": {"rev-vdW-DF2": [-0.1, -0.29, -0.32, -0.35], "r²SCAN+rVV10": [-0.14, -0.33, -0.36, -0.39], "optB88-vdW": [-0.02, -0.21, -0.24, -0.28], "RPBE": [0.04, -0.15, -0.18, -0.21]}, "agreement": "The functionals agree on the sign at 300 °C, where they differ by up to 0.18 eV, or 65% of its mean size."}}, "decomposition_in_the_gas": {"method": "Single points in Gaussian bases in our DFT code, on PBE0-D3(BJ) structures, for the single steps that a search with the learned potential OrbMol-v2 found likeliest. Saddles have transition-state theory's rates, and bonds that break without one a ceiling, from rejoining at every collision. The rates are for 10 Pa of the vapour in 100 Pa of N2, and are forward ones alone, so less is lost where the products rejoin. Surfaces, chains and routes of several steps aren't counted, and can be far faster. Against 5 measured rates of silanes' and aluminium alkyls' eliminations at high pressure, the rates were off by a mean factor of 18.1 in ωB97M-V, 19.8 in PBE0-D3(BJ) and 86.0 in r²SCAN-D4. As free-energy barriers, in ωB97M-V, 8 differences between them of over 0.2 eV (0.68 on average) were 29% off, and 100% had the right sign. So ωB97M-V missed our pass mark (tenfold, with differences under 50% off and 85% right in sign). No transition metal's rate was checked, nor the slowing at low pressure. These rates aren't in the simulation.", "Ni(iPr-amd)2": {"no_result": "It isn't given here."}, "SiH2Cl2": {"fastest_at_400_°C": "SiH2Cl2 → SiHCl + HCl", "log10 of the calculated channels' forward rate per second at 200, 300 and 400 °C": {"ωB97M-V": [-18.9, -13.3, -9.4], "PBE0-D3(BJ)": [-17.4, -12.1, -8.4], "r²SCAN-D4": [-18.2, -12.7, -8.9], "ωB97M(2)": [-19.7, -14.0, -10.0], "CCSD(T)": [-19.3, -13.6, -9.7]}}}}, "simulated_growth": {"about": "Simulated every 25 °C. Growth is the metal's atoms a nm² in the last cycle, and counts from 0.15. It's unlimited, as in chemical vapour deposition, if it's over 30 or if a dose of the precursor by itself still deposits over a quarter as much after 200 to 1,900 s of it, on the shared steps, which lack any traps or routes that this cycle's add. That deposit may then still be changing, by tenfold or more. What one reactant deposits otherwise is named at about that share, and etching is a net loss of the metal. Such rates assume an endless supply of gas. Self-limited growth needn't be saturated, since the cycle may clear the residues that stop a reactant by itself. A window is where growth is self-limited, the metal's share of the deposit is within 9 at.% of the film's, the precursor doesn't go on depositing with its residues, and no foreign solid is named. One is named only if it's favoured at the end of every dose (in unlimited growth, of the precursor's), among the elements and the incomplete set of compounds, nearly all binary, that were calculated. The face also has to hold over one atom a nm² of each of its foreign elements, even if only in whole ligands, so a solid may be favoured within a window too. Of several, the one that gains most for each of its atoms is named, though another may be more stable. Wherever growth passed those tests as self-limited, up to five cycles were also run with the precursor's dose 100 times as long, and likewise with that of any co-reactant with Al or Zn. The precursor's part of a deposit is its metal, and that co-reactant's is all the rest. Unless that part was then under 4.5 atoms a nm², or under 7.5 times the usual growth, whole runs followed with the dose 10 and 100 times as long, and one that swings gives its mean. A rise from one length to the next is steep if each usual dose's length adds over 0.15 atoms a nm², and over a quarter of the usual growth. Growth doesn't count as self-limited where that part passes 45 atoms a nm² (80 for the precursor on a metal, with a co-reactant of Si or B, or with one of Al or Zn where the precursor alone deposits under 0.15) with or after a steep rise, even if it then levels off. Where the hundredfold dose gave under 45, but over 13.5 and over 22.5 times the usual growth, a dose 1,000 times as long was run too, which counts only if its own rise is steep. All those runs start from the clean face, which a longer dose can poison sooner, so a rise can be missed. The amounts are given up to 400 °C, and not for the further runs. All four functionals put every checked deposition from a halide, a carbonyl or RuO4 too far uphill, by about half of its enthalpy's mean size, so a lack of growth, or etching, may be false even where they agree.", "doubt": "Any metal from the precursor by itself grows at this compound face's rates, though it would soon cover the face, so such growth may be false. As the precursor lands, a ligand already lets go of much of its hold on the metal, so its binding includes that, and its first barriers aren't those of the whole molecule. Whether a search finds such a form is partly chance, and can make similar precursors' binding differ by over 2 eV. The precursor's carbon has no sink in the model's main runs, so any that stays shuts the face, and limits the growth by assumption. A lack of deposition by the precursor alone, or a window's upper end, is therefore no sign that it's stable. In the other limit, if its carbon can also become graphite with no barrier, which may be too easy, the precursor alone still stops up to 650 °C in rev-vdW-DF2. Other residues, or fragments that don't reach bare C, can still shut the face, so that is no sign of stability either. Near or below the simulated amounts of N*, DFT's layers rebuild the face or react, so their saturation is unsure, and a real face may go on reacting.", "rev-vdW-DF2": {"outcomes": {"50 to 75 °C": "no growth of NiSi, with solid Si3N4 favoured", "100 to 225 °C": "no growth of NiSi, with solid C favoured", "250 to 600 °C": "no growth of NiSi, with solid Si3N4 favoured", "625 to 650 °C": "unlimited growth, off the film's composition, with solid Si3N4 favoured"}, "°C": [100, 150, 200, 250, 300, 350, 400], "Ni in a cycle": [0, 0, 0, 0.0071, 0, 0, 0], "Si in a cycle": [0, 0, 0, 0, 0, 0], "Ni from the precursor alone, with no sink for its carbon": [0, 0, 0, 0, 0, 0, 0], "Ni from the precursor alone, if its residues can form solids, and its carbon graphite, with no barrier": [0, 0, 0, 0, 0, 0, 0], "still_changing_in_the_last_cycle": "250 °C", "C left in broken ligands by its first dose": [27, 27, 27, 27, 23, 23, 21], "at_400_°C_where_the_cycles_give_no_growth": {"left_on_each_nm2": {"Si*": 15, "N*": 7.0}, "most_limiting_step": "2 N* → N2*, in the dose and purge of SiH2Cl2. Its barrier on the bare face is 3.30 eV. Made ten times faster both ways, it raises the growth a few cycles later from 2.4e-05 to 4.3e-05, the most of 5 tried that pile up no residue. Over the last 20 of 200 more cycles the mean growth is 8.2e-05 with that haste, and 2e-05 without."}}, "r²SCAN+rVV10": {"outcomes": {"50 to 125 °C": "no growth of NiSi, with solid Si3N4 favoured", "150 to 250 °C": "no growth of NiSi, with solid C favoured", "275 to 625 °C": "no growth of NiSi, with solid Si3N4 favoured", "650 °C": "unlimited growth, off the film's composition, with solid Si3N4 favoured"}, "°C": [100, 150, 200, 250, 300, 350, 400], "Ni in a cycle": [0, 0, 0, 0.006, 0, 0.0067, 0], "Si in a cycle": [0.015, 0, 0, 0.012, 0.0094, 0.013, 0.0063], "Ni from the precursor alone, with no sink for its carbon": [0.02, 0, 0, 0, 0, 0, 0], "Ni from the precursor alone, if its residues can form solids, and its carbon graphite, with no barrier": [0.02, 0, 0, 0, 0, 0, 0], "still_changing_in_the_last_cycle": "75 and 375 to 400 °C", "C left in broken ligands by its first dose": [16, 27, 27, 27, 27, 24, 24], "at_400_°C_where_the_cycles_give_no_growth": {"left_on_each_nm2": {"Si*": 15, "N*": 6.9}, "most_limiting_step": "The face is still slowly filling with N, of which the doses remove less than they bring."}}, "optB88-vdW": {"outcomes": {"50 to 75 °C": "no growth of NiSi, with solid Si3N4 favoured", "100 to 200 °C": "no growth of NiSi, with solid C favoured", "225 to 650 °C": "no growth of NiSi, with solid Si3N4 favoured"}, "°C": [100, 150, 200, 250, 300, 350, 400], "Ni in a cycle": [0, 0, 0, 0, 0, 0, 0], "Si in a cycle": [0, 0, 0.011, 0.0051, 0, 0, 0], "Ni from the precursor alone, with no sink for its carbon": [0, 0, 0, 0.0053, 0, 0, 0], "Ni from the precursor alone, if its residues can form solids, and its carbon graphite, with no barrier": [0, 0, 0, 0, 0, 0, 0], "still_changing_in_the_last_cycle": "250 °C", "earlier_cycles_that_did_grow_where_the_last_doesn't,_if_ten_or_more": {"250 °C": 12}, "C left in broken ligands by its first dose": [27, 27, 27, 27, 22, 16, 15], "at_400_°C_where_the_cycles_give_no_growth": {"left_on_each_nm2": {"Si*": 14, "N*": 7.0}, "most_limiting_step": "None was found within a few cycles, but making 2 N* → N2* ten times faster both ways helps later. Over the last 20 of 200 more cycles the mean growth is 2.4e-05 with that haste, and 6.4e-06 without. No other step was followed so long."}}, "RPBE": {"°C": [100, 150, 200, 250, 300, 350, 400], "Ni in a cycle": [0, 0.0058, 0.0075], "Si in a cycle": [0, 0, 0.017], "Ni from the precursor alone, with no sink for its carbon": [0, 0.026, 0, 0, 0], "Ni from the precursor alone, if its residues can form solids, and its carbon graphite, with no barrier": [0, 0, 0.022, 0, 0, 0], "still_changing_in_the_last_cycle": "325, 375 to 400 and 500 °C", "C left in broken ligands by its first dose": [3.5, 0.53, 0.39, 0.26]}, "rev-vdW-DF2, if every adsorbate crowds every other": {"50 to 175 °C": "no growth of NiSi, with solid Si3N4 favoured", "200 to 650 °C": "no growth of NiSi"}, "rev-vdW-DF2, if a metal atom can join or leave the film with one halogen, as at a kink": {"50 to 75 °C": "no growth of NiSi, with solid Si3N4 favoured", "100 to 225 °C": "no growth of NiSi, with solid C favoured", "250 to 600 °C": "no growth of NiSi, with solid Si3N4 favoured", "625 to 650 °C": "unlimited growth, off the film's composition, with solid Si3N4 favoured"}}, "one_simulated_cycle": {"about": "Cycle 100 of rev-vdW-DF2's simulation at 400 °C, on each nm². Only the largest amounts are given.", "doses": [{"dose": "Ni(iPr-amd)2", "gases_given_off_less_taken_up": {}, "left_after_its_purge": {"Si*": 15, "N*": 7.0}, "change_in_solids": {}}, {"dose": "SiH2Cl2", "gases_given_off_less_taken_up": {"SiH2Cl2(g)": -0.014, "H2(g)": 0.013, "SiCl2(g)": 0.012}, "left_after_its_purge": {"Si*": 15, "N*": 7.0}, "change_in_solids": {}}]}, "simulated_window_up_to_400_°C": {"rev-vdW-DF2": "none", "r²SCAN+rVV10": "none", "optB88-vdW": "none", "RPBE": "none", "agreement": "No functional has one.", "rev-vdW-DF2, if every adsorbate crowds every other": "none", "rev-vdW-DF2, if a metal atom can join or leave the film with one halogen, as at a kink": "none", "self-limited growth, without the window's other conditions": {"rev-vdW-DF2": "none", "r²SCAN+rVV10": "none", "optB88-vdW": "none", "RPBE": "225 to 300 °C"}}}